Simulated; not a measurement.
{"formula": "Ag2TiV2Te6", "space_group": "C2/m", "property": "magnetic ground state among collinear orders", "method": {"name": "r²SCAN+rVV10", "program": "dft", "known_error": "On metals of V to Ni other than oxides and halides in our tests, it told rightly whether a magnet has a net moment or is an antiferromagnet in 82 of 96, made strong magnets' net moments 14% too large on average, and gave moments to 13 of 22 that have no magnetic order. Its competing phases and elements may have used any of our builds. Put on one zero, their energies agreed within 0.13 meV per atom in nine of ten, but about one magnetic run in fifty ended in another state."}, "notes": ["The moments are spins alone, and a site's is that within a sphere whose radius is about 0.4 of its atom's shortest bond.", "A label such as Te1 counts that element's sites, in the structure's order.", "The values with spin–orbit coupling rest on a further run, with no atom moved and the spins started along c. All the others leave it out.", "The polarisation is averaged over about 0.1 eV.", "Moments that are too large can reverse the polarisation's sign, as they do in iron.", "In our tests, without rVV10, r²SCAN made most magnetic metals' net moments too large, a few by over half. A weak moment can be several times too large, and even a large one may not be real."], "caution": "Some of these results are doubtful; see the notes after them.", "structure": {"cell": {"a": 6.708, "b": 11.536, "c": 7.576, "beta": 106.02}, "sites": [["Ag", "4g", 0, 0.1821, 0], ["Ti", "2c", 0, 0, 0.5], ["V", "4h", 0, 0.3522, 0.5], ["Te", "4i", 0.2541, 0, 0.2573], ["Te", "8j", 0.23, 0.1717, 0.7181]], "relaxed_in": "r²SCAN+rVV10", "starting_structure": "a calculated one from the Alexandria database"}, "values": {"magnetic_order": "ferromagnetic", "kind_of_order_is_decided_in_this_method": false, "net_moment_μB_per_formula_unit": 4.27, "magnetisation_T": 0.18, "site_moments_μB": {"Ti": 0.19, "V": 2.1, "Te1": -0.11, "Te2": -0.08}, "spin_polarisation_at_fermi_level_percent": 62, "with_spin_orbit": {"sizes_of_spin_moments_μB": {"Ti": 0.17, "V": 2.1}, "net_spin_moment_μB_per_formula_unit": 4.28}, "without_it_on_the_same_k_points": {"sizes_of_spin_moments_μB": {"Ti": 0.17, "V": 2.09}, "net_spin_moment_μB_per_formula_unit": 4.19}, "list_of_orders": [{"order": "parallel spins", "energy_meV_per_magnetic_atom": 0}, {"order": "spins opposed in none of the V–V pairs at 3.41 Å, none at 4.10 Å and all at 7.58 Å", "energy_meV_per_magnetic_atom": 3.4}, {"order": "spins opposed in none of the V–V pairs at 3.41 Å, all at 4.10 Å and none at 7.58 Å", "energy_meV_per_magnetic_atom": 32}, {"order": "spins opposed in none of the V–V pairs at 3.41 Å, all at 4.10 Å and all at 7.58 Å", "energy_meV_per_magnetic_atom": 38}, {"order": "spins opposed in all of the V–V pairs at 3.41 Å, all at 4.10 Å and all at 7.58 Å", "energy_meV_per_magnetic_atom": 120}]}, "ground_state": {"method": "r²SCAN+rVV10", "program": "dft", "energy_above_hull_meV_per_atom": 106}, "notes_on_the_results": {"notes": ["By their coarse meshes of k-points, the list's energies can be several meV off.", "The magnetic order is undecided, since the lowest states are too close to rank with confidence. One of them has opposed spins and no net moment, and the values are for another.", "This is the lowest state found from 13 collinear starts. The list's distances and energies, per V, are from rougher runs with fewer k-points, on the structure relaxed from parallel spins. With the full k-points, and relaxed only where that promised a gain, the best other state lies 2.9 meV per V higher. The list leaves out further states, from +45 up."]}}